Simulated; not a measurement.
{"series": "Selective deposition: AlMe₃ [trimethylaluminium], after each inhibitor, on two surfaces. The first is bare Ru(0001), and the second is amorphous Al₂O₃ with 7.2 OH per nm²", "what_changes": "the inhibitor", "about": "These values are gathered from the members' own records, and the series may have further members that aren't given here. A pair of members is compared in the methods that have both. The methods disagree on it if two put it in opposite orders, each by more than any stated margin, and it's otherwise too close to tell if one is within that margin. Signs are counted likewise. A percentage is null where the mean size is within the margin. Agreement between methods doesn't show that they're right.", "quantities": [{"quantity": "the inhibitor's binding energy on the first clean surface less that on the second, in eV, which is negative where the first binds it more strongly", "methods_and_checks": ["Plane-wave PAW DFT, on periodic slabs. Learned potentials quenched any glass and proposed the poses and paths, and r²SCAN+rVV10 refined the lowest, so it gives the structures, bond lengths and charges. The other functionals' energies are single points on those structures, with hybrids only where the slab has a gap. A lower pose or path may exist, and only a few sorts of first reaction were searched. This method's transition states missed our check against measurements: r²SCAN+rVV10 put 18 of 19, mostly of small molecules on silicon and metals, lower against the gas than experiments do, and was off by 0.38 eV on average (76% of their mean size, or 3.7 decades in a rate at 250 °C), and rev-vdW-DF2 by 0.30 eV (59%). A second check judged r²SCAN+rVV10's mean errors by pass marks that we fixed beforehand. Its measurements are mostly of small molecules, and its desorptions mostly of weakly bound ones, near 200 K. The 55 free-energy barriers to desorption from metals were 22% off, mostly too high, which passes, but is no better than guessing one value for all (rev-vdW-DF2 was 30% off, mostly too low, and misses). Without Au and Ag r²SCAN+rVV10's error is 32%, which would miss. The 31 on bare oxides and graphite were 18% off, which passes (rev-vdW-DF2 was 29% off, and misses). The 20 prefactors of desorption were 1.5 decades off, mostly too high, which only just passes, but is no better than guessing one value for all. The 16 free-energy barriers to a first reaction on metals were 26% off, mostly too low, which misses (rev-vdW-DF2 was 26% off, mostly too low, and misses). The 14 free-energy barriers to a layer's decomposition on metals were 51% off, mostly too high, which misses, and is no better than guessing one value for all (rev-vdW-DF2 was 50% off, and misses). The worst was four times too high, in a perfect layer that left its fragments no free site, and 3 more layers gave no value. The 10 chances that a precursor reacts at a collision were 4.2 decades off, too high in 8, which misses, and is no better than guessing one value for all (rev-vdW-DF2 was 4.0 decades off, too high in 8, and misses). About half of those references are our estimates from the dose that saturates a face, whereas the calculation is for its best site. The 12 chances that H₂ or CH₄ reacts at a collision with a metal were 1.6 decades off, too high in 12, which passes (rev-vdW-DF2 was 1.0 decades off, too high in 10, and passes). The 43 full layers' densities were 27% off, which misses. On metals the outcome was right for 42 of 43 molecules that react on heating, and 18 of 27 that leave whole, which misses. Another 5 of its slowest cases hadn't ended. No rate was checked for a precursor of Mo, Ru or Hf, on a native oxide, or for any precursor on a layer. These are calculated steps on ideal slabs, and no forecast of whether or where a film grows, even where the methods agree. A rule that we built on such steps called 22 of 50 published cases of selective deposition rightly (44%), where always saying “no selectivity” gets 25."], "members": [{"member": "AcOH [acetic acid]", "note": "Its binding on Al₂O₃ has these doubts. One of the face's protons moved to, or well towards, another atom under the bound molecule. The binding includes that, and no barrier to it was searched for.", "r²SCAN+rVV10": 0.39, "rev-vdW-DF2": 0.4, "optB88-vdW": 0.47}, {"member": "SiMe₂(NMe₂)₂ [bis(dimethylamino)dimethylsilane]", "r²SCAN+rVV10": -0.67, "rev-vdW-DF2": -0.36, "optB88-vdW": -0.09}, {"member": "SiMe₃(NMe₂) [(dimethylamino)trimethylsilane]", "r²SCAN+rVV10": -0.27, "rev-vdW-DF2": -0.06, "optB88-vdW": 0.12}, {"member": "aniline", "r²SCAN+rVV10": -2.03, "rev-vdW-DF2": -1.7, "optB88-vdW": -1.22}], "agreement": {"margin": 0.05, "all methods": {"on_each_member's_sign": {"agree": 3, "disagree": 1}, "on_each_pair's_order": {"agree": 6, "disagree": 0}}, "rev-vdW-DF2 against r²SCAN+rVV10": {"on_each_member's_sign": {"agree": 4, "disagree": 0}, "on_each_pair's_order": {"agree": 6, "disagree": 0}, "mean_difference": 0.215, "mean_absolute_difference_as_percent_of_the_mean_size": 25.6, "mean_absolute_difference_in_changes_between_members_as_percent_of_their_mean_size": 13.8}, "optB88-vdW against r²SCAN+rVV10": {"on_each_member's_sign": {"agree": 3, "disagree": 1}, "on_each_pair's_order": {"agree": 6, "disagree": 0}, "mean_difference": 0.465, "mean_absolute_difference_as_percent_of_the_mean_size": 55.4, "mean_absolute_difference_in_changes_between_members_as_percent_of_their_mean_size": 31.1}}}]}